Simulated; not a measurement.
{"material": "C2/m Sr₂Ru₃O₁₀(100) on P4₂/mnm IrO₂(101)", "family": "joints between two conductors", "design": {"substrate": "IrO2", "film": "Sr2Ru3O10", "fit": 1}, "method": "One abrupt interface between two stoichiometric slabs in vacuum, at 0 K, with the film strained to the substrate. Each crystal was relaxed beforehand in r²SCAN+rVV10 in VASP. The learned potential PET-MAD ranked its faces and endings, and with D3 chose the arrangement, and but for a ferromagnet set the film's thinning and inner displacements and each slab's far face, which DFT holds as they are. r²SCAN+rVV10 in our DFT code (PAW, 480 eV, dipole correction) relaxed up to 6 Å on each side of the interface, and the same atoms of each slab alone, for up to three pairs of endings. The values are those of the pair with the highest work of separation less what its two cuts cost in the potential.", "check_against_measurements": {"summary": "The works were compared with published values for 30 pairs. The 6 pairs of solid elements, whose values rest on estimated surface energies, were 0.27 J/m² off (root mean square), but the 24 of a metal on a carbide, nitride or boride, mostly measured as liquid drops and then raised by 28% (the median by which the solid metals' calculated surface energies exceed their liquids' measured surface tensions), were 1.3 J/m² too high on average, and their differences hardly beat predicting none (1.15 against 1.26 J/m²). The work functions of 41 faces, nearly all of elements, were 0.31 eV off, and 0.11 eV too low on average. Works between other compounds, and the distance, are unchecked. About a fifth of the library was added after this comparison: most of its magnets, ordered alloys and semimetals, every crystal of over 24 atoms, and those with Pr, Nd or a noble gas.", "properties": {"work of separation": {"bar": "missed, with an error in a change of 1.18 J/m², against a bar of 0.45 and 1.44 for predicting no change", "least_change_taken_as_resolved": "1.45 J/m²"}, "contact potential": {"bar": "missed, with an error in a change of 0.41 eV, against a bar of 0.30 and 0.82 for predicting no change", "least_change_taken_as_resolved": "0.45 eV"}}}, "warnings": ["Nothing tests whether the two crystals would react, or whether this interface could be grown. Other faces, endings or oxygen contents can give very different values."], "caution": "Some of these results are doubtful; see the notes after them.", "substrate": {"formula": "IrO2", "space_group": "P4_2/mnm", "lattice_lengths_A": [4.47, 4.47, 3.159], "face": "(101)", "cells_in_the_ending": 1, "outer_planes_before_relaxing": "O₂, Ir₂ at 0.8 Å, O₂ at 1.6 Å, O₂ at 2.6 Å", "bare_work_function_eV": 5.38}, "film": {"formula": "Sr2Ru3O10", "space_group": "C2/m", "lattice_lengths_A": [11.014, 5.528, 6.541], "face": "(100)", "cells_in_the_ending": 1, "outer_planes_before_relaxing": "SrO, O₂ at 0.5 Å, Ru₃O₄ at 1.9 Å", "bare_work_function_eV": 4.19}, "fit": "2 cells of Sr₂Ru₃O₁₀(100) on 3 of IrO₂(101), with [010] along [10-1], in 73.4 Å² and 180 atoms; the film is strained by +2.5% and −1.0% in the plane and −0.1% along its normal", "values": {"work_of_separation_J_per_m2": 1.38, "shortest_distance_across_A": 1.97, "contact_potential_eV": -1.19}, "standard_errors": {}, "definitions": {"work_of_separation_J_per_m2": "The energy to part the interface into two relaxed slabs, with the film still strained.", "shortest_distance_across_A": "The shortest distance between an atom of the substrate and one of the film.", "contact_potential_eV": "The film's work function less the substrate's, on the bare faces that join."}, "search": ["the learned potential PET-MAD, with D3's dispersion, relaxed 32 placings, and has a work of separation of 1.45 J/m² for this one", "IrO₂ ends, before relaxing and in one cell of its face, in O₂, Ir₂ at 0.8 Å, O₂ at 1.6 Å, O₂ at 2.6 Å", "Sr₂Ru₃O₁₀ ends, before relaxing and in one cell of its face, in SrO, O₂ at 0.5 Å, Ru₃O₄ at 1.9 Å"], "other_endings": [], "bonding": "shortest distance across 1.97 Å (O–Ir, the film's atom first); contacts within 1.17 times their covalent radii and 0.7 Å of both atoms' shortest: O–Ir 5.4 per nm² at 1.97–2.19 Å, Sr–O 5.4 per nm² at 2.40–2.62 Å, Sr–Ir 1.4 per nm² at 2.90 Å", "structure": {"cell_A": [[0.0, 5.474, 0.0], [-13.41, 0.0, 0.0], [0.0, 0.0, 40.32]], "symbols": "O O Ir Ir O O O O Ir Ir O O O O Ir Ir O O O O Ir Ir O O O O Ir Ir O O O O Ir Ir O O O O Ir Ir O O O O Ir Ir O O O O Ir Ir O O O O Ir Ir O O O O Ir Ir O O O O Ir Ir O O O O Ir Ir O O O O Ir Ir O O O O Ir Ir O O Sr O O O O O Ru Ru Ru O O O O O Sr Sr O O O O O Ru Ru Ru O O O O O Sr Sr O O O O O Ru Ru Ru O O O O O Sr Sr O O O O O Ru Ru Ru O O O O O Sr Sr O O O O O Ru Ru Ru O O O O O Sr Sr O O O O O Ru Ru Ru O O O O O Sr", "substrate_atoms": 90, "positions_from_the_learned_potential_A": [[-7.57, 0.69, 6.52], [-8.08, 3.43, 6.52], [-8.83, 1.89, 7.32], [-6.82, 4.62, 7.32], [-5.84, 2.98, 8.08], [-5.34, 0.24, 8.09], [-7.53, 4.37, 9.12], [-8.11, 1.63, 9.12], [-8.96, 0.0, 9.88], [-6.69, 2.74, 9.88], [-5.86, 1.12, 10.68], [-5.32, 3.85, 10.68], [-7.56, 2.52, 11.68], [-8.09, 5.26, 11.68], [-8.94, 3.65, 12.47], [-6.71, 0.91, 12.47], [-5.85, 4.77, 13.23], [-5.3, 2.01, 13.23], [-7.56, 0.71, 14.24], [-8.11, 3.44, 14.24], [-8.94, 1.82, 15.06], [-6.71, 4.57, 14.98], [-5.87, 2.92, 15.65], [-5.31, 0.18, 15.8], [-7.51, 4.31, 16.75], [-7.94, 1.58, 16.77], [-8.81, 0.0, 17.63], [-6.49, 2.72, 17.48], [-5.8, 1.24, 18.32], [-5.39, 3.92, 18.31], [-3.1, 0.69, 6.52], [-3.61, 3.43, 6.52], [-4.36, 1.89, 7.32], [-2.35, 4.62, 7.32], [-1.37, 2.98, 8.08], [-0.87, 0.24, 8.09], [-3.06, 4.37, 9.12], [-3.64, 1.63, 9.12], [-4.49, 0.0, 9.88], [-2.22, 2.74, 9.88], [-1.39, 1.12, 10.68], [-0.85, 3.85, 10.68], [-3.09, 2.52, 11.68], [-3.62, 5.26, 11.68], [-4.47, 3.65, 12.47], [-2.24, 0.91, 12.47], [-1.37, 4.77, 13.28], [-0.85, 2.03, 13.3], [-3.05, 0.68, 14.26], [-3.59, 3.42, 14.24], [-4.43, 1.79, 15.01], [-2.23, 4.54, 15.08], [-1.43, 2.91, 15.93], [-0.82, 0.17, 15.9], [-3.17, 4.32, 16.82], [-3.64, 1.58, 16.82], [-4.53, 0.0, 17.63], [-2.36, 2.74, 17.69], [-1.46, 1.24, 18.44], [-1.1, 3.94, 18.42], [-12.04, 0.69, 6.52], [-12.55, 3.43, 6.52], [-13.3, 1.89, 7.32], [-11.29, 4.62, 7.32], [-10.31, 2.98, 8.08], [-9.81, 0.24, 8.09], [-12.0, 4.37, 9.12], [-12.58, 1.63, 9.12], [-0.02, 0.0, 9.88], [-11.16, 2.74, 9.88], [-10.33, 1.12, 10.68], [-9.79, 3.85, 10.68], [-12.03, 2.52, 11.68], [-12.56, 5.26, 11.68], [0.0, 3.65, 12.47], [-11.18, 0.91, 12.47], [-10.34, 4.77, 13.29], [-9.81, 2.04, 13.27], [-12.02, 0.72, 14.3], [-12.6, 3.46, 14.31], [-13.4, 1.82, 15.14], [-11.21, 4.57, 15.12], [-10.42, 2.89, 15.84], [-9.75, 0.17, 15.89], [-12.05, 4.35, 17.0], [-12.53, 1.6, 17.01], [-0.14, 0.02, 17.78], [-10.99, 2.75, 17.7], [-10.03, 1.25, 18.36], [-9.67, 3.92, 18.33], [-5.22, 2.72, 33.66], [-5.13, 5.45, 33.8], [-1.11, 5.46, 33.57], [-1.12, 2.72, 33.36], [-3.31, 4.11, 32.32], [-3.31, 1.33, 32.32], [-4.63, 5.46, 32.08], [-1.28, 1.21, 32.12], [-1.28, 4.23, 32.12], [-6.05, 1.37, 31.82], [-6.06, 4.07, 31.82], [-1.53, 2.72, 30.97], [-1.48, 5.46, 30.64], [-4.56, 5.45, 30.28], [-4.07, 2.72, 30.23], [-6.58, 5.45, 28.67], [-6.05, 2.71, 28.65], [-2.6, 2.7, 28.27], [-2.54, 5.43, 28.0], [-4.63, 1.35, 26.87], [-4.61, 4.03, 26.86], [-6.0, 2.69, 26.79], [-2.66, 3.95, 26.79], [-2.63, 1.45, 26.79], [-7.38, 4.04, 26.72], [-7.38, 1.36, 26.72], [-2.76, 5.44, 25.59], [-2.69, 2.69, 25.32], [-5.96, 2.69, 24.94], [-5.43, 5.41, 24.92], [-1.3, 2.65, 23.33], [-0.91, 5.33, 23.37], [-3.92, 5.39, 22.39], [-3.8, 2.66, 22.14], [-5.77, 4.08, 20.83], [-5.79, 1.21, 20.88], [-7.13, 5.35, 21.17], [-3.82, 1.17, 20.93], [-3.81, 4.15, 20.91], [-1.8, 1.24, 21.19], [-1.8, 4.07, 21.12], [-3.46, 2.67, 19.57], [-3.68, 5.42, 19.4], [-7.78, 5.41, 19.32], [-8.27, 2.55, 19.74], [-11.93, 2.72, 33.66], [-11.83, 5.45, 33.8], [-7.81, 5.46, 33.57], [-7.83, 2.72, 33.36], [-10.02, 4.11, 32.32], [-10.02, 1.33, 32.32], [-11.33, 5.46, 32.08], [-7.98, 1.21, 32.12], [-7.98, 4.23, 32.12], [-12.76, 1.37, 31.82], [-12.76, 4.07, 31.82], [-8.24, 2.72, 30.97], [-8.18, 5.46, 30.64], [-11.26, 5.45, 30.28], [-10.78, 2.72, 30.23], [-13.28, 5.45, 28.67], [-12.76, 2.71, 28.65], [-9.31, 2.7, 28.27], [-9.24, 5.43, 28.0], [-11.33, 1.35, 26.87], [-11.32, 4.03, 26.86], [-12.7, 2.69, 26.79], [-9.36, 3.95, 26.79], [-9.34, 1.45, 26.79], [-0.67, 4.04, 26.72], [-0.68, 1.36, 26.72], [-9.47, 5.44, 25.59], [-9.4, 2.69, 25.32], [-12.67, 2.69, 24.94], [-12.13, 5.41, 24.92], [-7.92, 2.68, 23.4], [-6.9, 5.31, 22.97], [-10.43, 5.32, 23.16], [-10.44, 2.6, 22.78], [-12.56, 4.02, 21.91], [-12.55, 1.21, 21.99], [-0.5, 5.37, 21.6], [-10.63, 1.08, 21.67], [-10.63, 4.13, 21.65], [-8.63, 1.18, 21.56], [-8.63, 4.04, 21.49], [-10.84, 2.63, 20.3], [-10.8, 5.34, 20.24], [-13.13, 5.47, 19.71], [-13.35, 2.58, 20.01]], "relaxed_positions_A": [[-7.57, 0.69, 6.52], [-8.08, 3.43, 6.52], [-8.83, 1.89, 7.32], [-6.82, 4.62, 7.32], [-5.84, 2.98, 8.08], [-5.34, 0.24, 8.09], [-7.53, 4.37, 9.12], [-8.11, 1.63, 9.12], [-8.96, 0.0, 9.88], [-6.69, 2.74, 9.88], [-5.86, 1.12, 10.68], [-5.32, 3.85, 10.68], [-7.56, 2.52, 11.68], [-8.09, 5.26, 11.68], [-8.94, 3.65, 12.47], [-6.71, 0.91, 12.47], [-5.85, 4.78, 13.23], [-5.29, 2.01, 13.23], [-7.56, 0.71, 14.24], [-8.11, 3.44, 14.24], [-8.94, 1.82, 15.05], [-6.71, 4.57, 14.99], [-5.89, 2.92, 15.64], [-5.31, 0.18, 15.8], [-7.51, 4.3, 16.77], [-7.97, 1.6, 16.8], [-8.84, -0.01, 17.63], [-6.47, 2.73, 17.49], [-5.77, 1.25, 18.3], [-5.35, 3.92, 18.31], [-3.1, 0.69, 6.52], [-3.61, 3.43, 6.52], [-4.36, 1.89, 7.32], [-2.35, 4.62, 7.32], [-1.37, 2.98, 8.08], [-0.87, 0.24, 8.09], [-3.06, 4.37, 9.12], [-3.64, 1.63, 9.12], [-4.49, 0.0, 9.88], [-2.22, 2.74, 9.88], [-1.39, 1.12, 10.68], [-0.85, 3.85, 10.68], [-3.09, 2.52, 11.68], [-3.62, 5.26, 11.68], [-4.47, 3.65, 12.47], [-2.24, 0.91, 12.47], [-1.37, 4.77, 13.28], [-0.85, 2.04, 13.29], [-3.06, 0.68, 14.26], [-3.59, 3.42, 14.24], [-4.44, 1.8, 15.02], [-2.23, 4.55, 15.07], [-1.42, 2.92, 15.91], [-0.82, 0.19, 15.88], [-3.15, 4.34, 16.83], [-3.64, 1.6, 16.83], [-4.5, 0.01, 17.64], [-2.32, 2.75, 17.68], [-1.43, 1.24, 18.44], [-1.04, 3.93, 18.41], [-12.04, 0.69, 6.52], [-12.55, 3.43, 6.52], [-13.3, 1.89, 7.32], [-11.29, 4.62, 7.32], [-10.31, 2.98, 8.08], [-9.81, 0.24, 8.09], [-12.0, 4.37, 9.12], [-12.58, 1.63, 9.12], [-0.02, 0.0, 9.88], [-11.16, 2.74, 9.88], [-10.33, 1.12, 10.68], [-9.79, 3.85, 10.68], [-12.03, 2.52, 11.68], [-12.56, 5.26, 11.68], [0.0, 3.65, 12.47], [-11.18, 0.91, 12.47], [-10.34, 4.77, 13.28], [-9.8, 2.03, 13.26], [-12.02, 0.73, 14.29], [-12.6, 3.46, 14.29], [-13.41, 1.83, 15.12], [-11.21, 4.58, 15.09], [-10.41, 2.92, 15.77], [-9.76, 0.19, 15.87], [-12.04, 4.35, 16.94], [-12.54, 1.6, 16.96], [-0.14, 0.02, 17.75], [-11.0, 2.73, 17.62], [-10.1, 1.23, 18.32], [-9.7, 3.91, 18.3], [-5.16, 2.68, 33.65], [-5.06, 5.41, 33.79], [-1.04, 5.42, 33.56], [-1.06, 2.68, 33.35], [-3.24, 4.07, 32.31], [-3.24, 1.29, 32.31], [-4.56, 5.42, 32.07], [-1.21, 1.17, 32.11], [-1.21, 4.19, 32.11], [-5.99, 1.33, 31.81], [-5.99, 4.03, 31.81], [-1.47, 2.68, 30.95], [-1.41, 5.42, 30.63], [-4.49, 5.41, 30.27], [-4.0, 2.68, 30.22], [-6.51, 5.41, 28.66], [-5.98, 2.67, 28.64], [-2.54, 2.66, 28.26], [-2.47, 5.39, 27.99], [-4.56, 1.31, 26.86], [-4.55, 3.99, 26.85], [-5.93, 2.65, 26.78], [-2.59, 3.9, 26.78], [-2.56, 1.41, 26.78], [-7.31, 4.0, 26.71], [-7.31, 1.32, 26.71], [-2.7, 5.4, 25.58], [-2.62, 2.65, 25.31], [-5.89, 2.65, 24.93], [-5.36, 5.37, 24.91], [-1.2, 2.65, 23.32], [-0.83, 5.34, 23.35], [-3.88, 5.42, 22.39], [-3.77, 2.67, 22.12], [-5.67, 4.19, 20.79], [-5.83, 1.28, 20.92], [-7.08, 5.36, 21.17], [-3.72, 1.15, 20.92], [-3.76, 4.15, 20.9], [-1.72, 1.3, 21.2], [-1.79, 4.13, 21.12], [-3.45, 2.66, 19.56], [-3.59, 5.44, 19.39], [-7.77, 5.39, 19.33], [-8.31, 2.54, 19.72], [-11.86, 2.68, 33.65], [-11.76, 5.41, 33.79], [-7.74, 5.42, 33.56], [-7.76, 2.68, 33.35], [-9.95, 4.07, 32.31], [-9.95, 1.29, 32.31], [-11.27, 5.42, 32.07], [-7.91, 1.17, 32.11], [-7.92, 4.19, 32.11], [-12.69, 1.33, 31.81], [-12.7, 4.03, 31.81], [-8.17, 2.68, 30.95], [-8.11, 5.42, 30.63], [-11.19, 5.41, 30.27], [-10.71, 2.68, 30.22], [-13.21, 5.41, 28.66], [-12.69, 2.67, 28.64], [-9.24, 2.66, 28.26], [-9.18, 5.39, 27.99], [-11.27, 1.31, 26.86], [-11.25, 3.99, 26.85], [-12.64, 2.65, 26.78], [-9.3, 3.9, 26.78], [-9.27, 1.41, 26.78], [-0.6, 4.0, 26.71], [-0.61, 1.32, 26.71], [-9.4, 5.4, 25.58], [-9.33, 2.65, 25.31], [-12.6, 2.65, 24.93], [-12.07, 5.37, 24.91], [-7.82, 2.69, 23.39], [-6.85, 5.22, 22.97], [-10.37, 5.33, 23.2], [-10.39, 2.61, 22.85], [-12.5, 4.03, 21.93], [-12.51, 1.25, 22.0], [-0.44, 5.38, 21.57], [-10.57, 1.07, 21.72], [-10.56, 4.13, 21.7], [-8.54, 1.19, 21.59], [-8.59, 4.06, 21.49], [-10.74, 2.61, 20.41], [-10.75, 5.34, 20.29], [-13.14, 5.46, 19.75], [-13.27, 2.59, 20.02]], "largest_force_eV_per_A": 0.096}, "notes_on_the_results": {"warnings": ["The interface has rearranged, moving an atom of Sr in Sr₂Ru₃O₁₀ by 1.6 Å. The work includes that, and another search could end elsewhere."]}, "run_times": ["structure search with the learned potential PET-MAD and D3 (180 atoms): 567 s on 16 vCPUs (AMD EPYC).", "r²SCAN+rVV10 relaxation of a slab in our DFT code, 3 runs (90 to 180 atoms): 177 to 1,283 s each on 16 vCPUs (AMD EPYC, Intel Xeon).", "r²SCAN+rVV10 single point of a slab in our DFT code (180 atoms): 275 s on 60 vCPUs (AMD EPYC).", "r²SCAN+rVV10 single point of a slab in our DFT code, 2 runs (90 atoms): 81 to 119 s each on 16 vCPUs (AMD EPYC)."]}